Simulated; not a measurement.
{"material": "amorphous SiO₂/largely crystalline HfO₂ with an oxide layer of 75% Ba and 25% Dy", "family": "dipole layers between amorphous silica and largely crystalline hafnia", "design": {"dopant": "Ba", "codopant": "Dy", "share": 25}, "added_cations_1e14_per_cm2": {"Ba": 5.44, "Dy": 1.81}, "method": "Learned potentials made this structure. NEP89 quenched the two films, and PET-MAD relaxed them, and then, with every mass set to 25 u, melted the middle of the stack at 5000 K, held it at 3200 K for 4.5 ps, cooled it to 1400 K in 9 ps and then to 100 K, and relaxed it. r²SCAN in our DFT code at 500 eV (PAW, Γ point, dipole correction) then relaxed it for up to 12 steps, towards 0.12 eV/Å. Atoms tagged 0 stayed where the potentials put them, and those tagged 2 moved as one body. The undoped stacks' and crystalline oxides' values were calculated beforehand in our DFT code, with the same PAW files. A threshold shift is the vacuum step of a blank, which is the same stack with a layer of HfO₂, less this stack's. The learned potential is poor for open 4f shells, so it melted Y in place of Dy, and only the DFT relaxation tells the two apart. There Dy is trivalent, with its 4f electrons held in the core, so their levels are left out of the gap.", "check_against_measurements": "This method missed its check: for six elements, differences between mean shifts were 0.32 V off, where 0.25 was allowed and predicting no change gives 0.44. That supports a large change's direction, and not its size. The other quantities are unchecked. No measured shift was compared for Ba. Measured with Dy alone, in other stacks: about −0.25 V from a 1 nm cap, of which an unknown share reached the interface (Van Elshocht et al., Journal of Vacuum Science and Technology B 27, 209, 2009).", "limits": "There is no silicon channel, gate metal or fixed charge, and the layer was put at the interface by hand. The potentials have no explicit long-range electrostatics. PET-MAD's energies favour large dipoles more than r²SCAN's do, so it probably exaggerates differences between layers. The slab's free faces can set its gap. The melt's height is fixed by an assumed volume for each oxide, which the added thickness mostly repeats.", "note": "This is one small glass. Its step scatters from glass to glass by 0.6 to 1.2 V, depending on the layer, so only the mean of many is a prediction. A state's shares are as our DFT code divides it among the atoms, and another division would give other shares.", "caution": "Some of these results are doubtful; see the notes after them.", "zero_of_the_shifts": "The blank only adds HfO₂ to HfO₂, which should shift nothing, yet its vacuum step lies 0.26 ± 0.05 V from that of the stack with no layer, for an unknown cause. So the zero of these shifts is unsure by about that much, and those from the blank were mostly more negative than the measured ones.", "threshold_shift_of_all_cells_V": {"mean": -1.202, "standard_error": 0.08, "cells": 128, "mean_from_the_stack_with_no_layer": -0.937}, "r2SCAN": {"vacuum_step_hafnia_less_silica_eV": -0.5, "slab_gap_eV": 4.048, "highest_filled_state_shares": {"Si": 0.03, "O": 0.94, "Hf": 0.03, "Ba": 0.01, "Dy": 0.0}, "lowest_empty_state_shares": {"Si": 0.05, "O": 0.53, "Hf": 0.02, "Ba": 0.38, "Dy": 0.02}, "threshold_shift_V": -0.896, "largest_force_left_eV_per_angstrom": 0.116, "dopants": {"Ba": {"effective_coordination_number": 5.42, "oxygen_bond_angstrom": 2.719, "share_of_its_oxygens_on_Si": 0.59, "share_of_its_oxygens_on_Hf": 0.44}, "Dy": {"effective_coordination_number": 4.9, "oxygen_bond_angstrom": 2.232, "share_of_its_oxygens_on_Si": 0.7, "share_of_its_oxygens_on_Hf": 0.3}}, "Si_O_Si_bridges": 41, "oxygens_on_one_Si": 14, "O_O_bonds": 0}, "structure_from_the_learned_potentials": {"cell_angstrom": [10.5, 10.5, 29.0], "elements": "Si O O Si O O O O O O O O O O Si O O O O Si O Si O Si O O O Si O O Si O Si Si O O O O O Si O O Si Si Si Si Si O O O O O O Si Si O O O Si Si Si Si O O O O O O Si Si O O O O Hf O O Hf Hf O O Hf O O O O O Hf Hf O O Hf Hf O O Hf O O O O O Hf O O O Hf Hf Hf O O Hf O O O Hf O O O O O O O O Hf O Hf Hf Hf Hf O O O O O O O O Hf Hf Hf Hf O O O Ba O Ba Dy O O Ba Ba O O O Dy O O O Ba Ba", "tags": "10011111001101001000000010101101100110010001010000011001001111001111100122122122222111111222112121112121222112121222112211221121211122121222111111111111111111111", "positions_angstrom": [[5.362, 4.668, 9.572], [6.033, 1.217, 6.037], [3.886, 8.082, 8.353], [3.108, 5.33, 11.46], [0.242, 2.493, 10.998], [0.534, 9.059, 13.565], [0.057, 0.644, 9.092], [5.712, 3.114, 9.973], [4.447, 2.524, 7.764], [1.002, 2.716, 5.001], [4.91, 10.473, 14.784], [8.119, 2.206, 11.399], [8.086, 0.843, 7.723], [1.431, 7.794, 9.451], [3.244, 1.565, 8.294], [6.092, 9.52, 7.57], [1.592, 5.896, 11.271], [9.304, 9.105, 7.772], [6.905, 5.936, 5.766], [1.547, 9.244, 5.604], [5.449, 5.414, 8.016], [9.769, 4.477, 8.233], [0.288, 3.91, 7.133], [2.596, 6.413, 5.727], [5.235, 8.32, 13.36], [10.462, 9.365, 5.325], [8.288, 10.182, 10.051], [6.982, 0.121, 6.74], [2.972, 4.111, 12.522], [3.782, 4.921, 10.053], [2.14, 1.703, 5.615], [9.872, 7.264, 11.066], [3.717, 7.762, 13.182], [4.805, 9.402, 8.54], [7.857, 9.764, 5.671], [9.054, 3.48, 9.279], [2.868, 8.79, 12.214], [8.753, 5.523, 7.543], [1.642, 5.239, 5.129], [3.624, 0.96, 14.738], [5.622, 3.816, 5.865], [9.032, 7.354, 5.708], [8.516, 5.862, 5.979], [5.949, 9.733, 13.738], [4.952, 2.414, 6.213], [1.002, 1.249, 10.295], [9.152, 8.893, 6.137], [4.192, 6.049, 5.708], [2.104, 0.169, 5.063], [2.278, 7.878, 5.022], [9.487, 4.816, 5.118], [2.487, 1.69, 9.738], [1.143, 0.158, 11.502], [5.515, 5.344, 6.38], [2.284, 7.912, 8.105], [5.441, 9.599, 9.983], [2.138, 6.531, 7.282], [2.01, 1.713, 7.251], [9.119, 10.476, 8.718], [1.733, 9.788, 12.756], [0.558, 6.642, 10.22], [9.27, 3.254, 10.93], [3.814, 0.082, 8.131], [1.738, 9.137, 7.208], [0.138, 5.489, 9.172], [6.32, 0.219, 12.51], [6.32, 5.568, 10.5], [2.405, 0.282, 13.868], [3.474, 3.893, 14.096], [0.465, 4.179, 5.543], [3.65, 2.209, 5.266], [2.905, 7.611, 14.576], [7.344, 10.093, 23.933], [2.096, 3.082, 23.95], [7.811, 8.176, 19.985], [2.096, 10.086, 23.938], [4.54, 6.579, 23.999], [2.346, 8.541, 19.7], [5.968, 3.082, 22.459], [9.784, 3.086, 23.996], [7.344, 3.089, 23.926], [0.723, 10.087, 22.467], [9.785, 6.589, 23.99], [8.559, 3.025, 19.619], [8.997, 5.273, 18.069], [8.717, 10.135, 20.134], [2.984, 1.15, 16.21], [2.44, 3.035, 16.915], [7.772, 4.954, 19.751], [2.096, 6.589, 23.949], [4.54, 3.077, 23.994], [0.726, 3.088, 22.476], [2.109, 4.701, 19.748], [5.764, 1.435, 18.531], [10.109, 4.837, 22.181], [5.07, 9.986, 18.634], [2.132, 8.334, 21.987], [0.857, 10.034, 20.297], [3.067, 2.668, 18.95], [9.051, 6.604, 20.195], [7.38, 8.336, 21.982], [10.281, 6.699, 18.192], [10.107, 8.338, 22.175], [1.314, 6.619, 19.876], [2.135, 4.839, 21.994], [8.638, 8.337, 23.564], [3.388, 1.329, 23.572], [7.487, 1.382, 19.813], [3.965, 5.058, 19.403], [7.382, 4.844, 21.978], [1.854, 1.36, 19.858], [4.539, 10.079, 23.997], [6.494, 4.679, 18.189], [9.785, 10.087, 23.99], [8.635, 1.337, 23.561], [7.379, 1.338, 21.975], [0.738, 1.303, 18.188], [6.164, 9.855, 20.257], [10.108, 1.34, 22.177], [4.852, 1.33, 22.175], [0.195, 6.912, 16.213], [6.461, 6.67, 20.238], [4.858, 4.833, 22.184], [3.388, 8.329, 23.572], [6.155, 3.12, 20.425], [5.049, 3.449, 18.75], [8.636, 4.837, 23.564], [10.028, 10.123, 18.526], [5.97, 10.083, 22.464], [0.981, 3.12, 20.437], [2.129, 3.837, 15.044], [1.139, 8.696, 18.098], [2.132, 1.342, 21.987], [4.856, 8.331, 22.181], [8.044, 1.461, 15.26], [7.345, 6.588, 23.943], [8.385, 0.82, 17.999], [0.726, 6.588, 22.472], [5.974, 6.583, 22.469], [3.391, 4.83, 23.577], [7.875, 10.306, 16.241], [3.925, 8.221, 18.556], [3.304, 10.427, 19.665], [4.196, 3.756, 16.892], [7.582, 7.57, 9.828], [4.662, 4.904, 14.425], [6.505, 4.175, 12.635], [6.476, 1.02, 10.498], [8.988, 8.29, 18.273], [9.856, 9.911, 16.337], [9.289, 3.032, 17.038], [0.089, 6.132, 13.449], [1.337, 4.526, 17.882], [4.085, 2.349, 14.037], [9.194, 4.475, 11.96], [1.171, 8.728, 15.777], [3.955, 6.478, 12.21], [7.338, 9.336, 14.484], [6.366, 9.312, 17.308], [9.02, 0.368, 13.049], [4.886, 6.342, 16.758]]}, "structure_after_r2SCAN": {"cell_angstrom": [10.5, 10.5, 29.0], "elements": "Si O O Si O O O O O O O O O O Si O O O O Si O Si O Si O O O Si O O Si O Si Si O O O O O Si O O Si Si Si Si Si O O O O O O Si Si O O O Si Si Si Si O O O O O O Si Si O O O O Hf O O Hf Hf O O Hf O O O O O Hf Hf O O Hf Hf O O Hf O O O O O Hf O O O Hf Hf Hf O O Hf O O O Hf O O O O O O O O Hf O Hf Hf Hf Hf O O O O O O O O Hf Hf Hf Hf O O O Ba O Ba Dy O O Ba Ba O O O Dy O O O Ba Ba", "tags": "10011111001101001000000010101101100110010001010000011001001111001111100122122122222111111222112121112121222112121222112211221121211122121222111111111111111111111", "positions_angstrom": [[5.391, 4.649, 9.557], [6.033, 1.217, 6.037], [3.886, 8.082, 8.353], [3.154, 5.372, 11.359], [0.266, 2.467, 10.98], [0.772, 8.997, 13.351], [0.07, 0.706, 8.995], [5.738, 3.089, 9.909], [4.447, 2.524, 7.764], [1.002, 2.716, 5.001], [5.028, 10.459, 14.556], [8.163, 2.211, 11.332], [8.086, 0.843, 7.723], [1.395, 7.827, 9.425], [3.244, 1.565, 8.294], [6.092, 9.52, 7.57], [1.642, 5.954, 11.206], [9.304, 9.105, 7.772], [6.905, 5.936, 5.766], [1.547, 9.244, 5.604], [5.449, 5.414, 8.016], [9.769, 4.477, 8.233], [0.288, 3.91, 7.133], [2.596, 6.413, 5.727], [5.508, 8.362, 13.036], [10.462, 9.365, 5.325], [8.365, 10.189, 10.045], [6.982, 0.121, 6.74], [2.986, 4.166, 12.422], [3.797, 4.904, 9.964], [2.14, 1.703, 5.615], [9.869, 7.265, 11.055], [3.957, 7.852, 12.949], [4.805, 9.402, 8.54], [7.857, 9.764, 5.671], [9.067, 3.47, 9.262], [3.114, 8.883, 11.977], [8.753, 5.523, 7.543], [1.642, 5.239, 5.129], [3.772, 0.987, 14.491], [5.622, 3.816, 5.865], [9.032, 7.354, 5.708], [8.516, 5.862, 5.979], [6.133, 9.783, 13.547], [4.952, 2.414, 6.213], [1.023, 1.271, 10.206], [9.152, 8.893, 6.137], [4.192, 6.049, 5.708], [2.104, 0.169, 5.063], [2.278, 7.878, 5.022], [9.487, 4.816, 5.118], [2.507, 1.752, 9.722], [1.198, 0.094, 11.308], [5.515, 5.344, 6.38], [2.284, 7.912, 8.105], [5.464, 9.605, 9.97], [2.138, 6.531, 7.282], [2.01, 1.713, 7.251], [9.151, 10.479, 8.69], [1.913, 9.786, 12.53], [0.55, 6.657, 10.194], [9.312, 3.262, 10.906], [3.814, 0.082, 8.131], [1.738, 9.137, 7.208], [0.149, 5.48, 9.168], [6.467, 0.324, 12.372], [6.351, 5.504, 10.516], [2.543, 0.348, 13.607], [3.571, 3.918, 13.948], [0.465, 4.179, 5.543], [3.65, 2.209, 5.266], [3.24, 7.787, 14.394], [7.731, 10.244, 23.607], [2.483, 3.233, 23.624], [8.143, 8.342, 19.629], [2.483, 10.238, 23.612], [4.926, 6.73, 23.673], [2.691, 8.696, 19.399], [6.355, 3.234, 22.133], [10.17, 3.237, 23.67], [7.73, 3.241, 23.6], [1.11, 10.239, 22.14], [10.172, 6.741, 23.664], [8.907, 3.183, 19.287], [9.312, 5.428, 17.704], [9.075, 10.29, 19.807], [3.147, 1.141, 15.966], [2.652, 3.019, 16.749], [8.092, 5.107, 19.393], [2.483, 6.741, 23.623], [4.926, 3.228, 23.668], [1.112, 3.24, 22.149], [2.494, 4.852, 19.456], [6.123, 1.546, 18.174], [10.496, 4.988, 21.855], [5.409, 10.122, 18.36], [2.519, 8.486, 21.661], [1.199, 10.193, 19.972], [3.435, 2.816, 18.746], [9.386, 6.748, 19.832], [7.767, 8.488, 21.656], [10.639, 6.806, 17.922], [10.494, 8.49, 21.849], [1.677, 6.769, 19.59], [2.522, 4.991, 21.668], [9.025, 8.489, 23.238], [3.775, 1.481, 23.246], [7.836, 1.539, 19.494], [4.321, 5.218, 18.964], [7.769, 4.996, 21.651], [2.199, 1.507, 19.589], [4.926, 10.231, 23.671], [6.831, 4.779, 17.798], [10.172, 10.239, 23.663], [9.022, 1.488, 23.234], [7.766, 1.489, 21.649], [1.128, 1.513, 17.856], [6.52, 10.028, 19.964], [10.494, 1.492, 21.85], [5.239, 1.482, 21.849], [0.548, 7.054, 15.947], [6.807, 6.819, 19.893], [5.244, 4.985, 21.858], [3.775, 8.48, 23.246], [6.494, 3.26, 20.076], [5.397, 3.546, 18.37], [9.022, 4.988, 23.238], [10.39, 10.276, 18.214], [6.357, 10.234, 22.138], [1.332, 3.272, 20.123], [2.243, 3.812, 14.906], [1.499, 8.85, 17.796], [2.519, 1.493, 21.661], [5.243, 8.482, 21.855], [8.251, 1.553, 14.982], [7.732, 6.74, 23.617], [8.752, 0.981, 17.691], [1.113, 6.739, 22.146], [6.361, 6.735, 22.143], [3.778, 4.982, 23.251], [8.193, 10.414, 16.001], [4.26, 8.367, 18.261], [3.651, 10.571, 19.374], [4.45, 3.666, 16.564], [7.516, 7.594, 9.988], [4.745, 4.953, 14.236], [6.61, 3.996, 12.661], [6.547, 1.049, 10.365], [9.392, 8.454, 17.969], [10.183, 10.075, 16.01], [9.584, 3.171, 16.707], [0.228, 6.147, 13.423], [1.652, 4.673, 17.635], [4.241, 2.39, 13.818], [9.264, 4.466, 11.949], [1.52, 8.888, 15.514], [4.048, 6.518, 12.043], [7.514, 9.396, 14.306], [6.782, 9.371, 17.154], [9.222, 0.33, 12.803], [5.05, 6.436, 16.534]]}, "notes_on_the_results": {"known_limit": "Where our DFT code holds a lanthanide's 4f shell in the core, it uses pslibrary's PAW files with an added f projector. That projector was set by agreement with VASP, so a repeat in VASP isn't wholly independent. "}, "run_times": ["melt and quench of 2 cells with the learned potential PET-MAD, 64 runs (161 atoms): 2,192 to 5,043 s each on 4 vCPUs (AMD EPYC, Intel Xeon).", "r²SCAN relaxation in our DFT code, 128 runs (161 atoms): 113 to 1,314 s each on 16 vCPUs (AMD EPYC, Intel Xeon).", "HSE06 single point in our DFT code, 4 runs (161 atoms): 537 to 1,134 s each on 16 vCPUs (AMD EPYC, Intel Xeon)."]}